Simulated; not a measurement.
{"formula": "ScAl2", "space_group": "Fd-3m", "property": "Bader charges", "method": {"name": "r²SCAN, with Bader's analysis of the density", "program": "our DFT code", "known_error": "In our tests on over 100 crystals, our DFT code's and VASP's mean charges of an element differed by 0.01 e in the median, and by about 0.3 e at most, in perchlorates, where our DFT code's match a calculation with all the electrons."}, "notes": ["A Bader charge is not an oxidation state: in a salt it's usually smaller, and in an alloy it also counts how the atoms share the space.", "Our own script averages the atoms' charges, and gives any maximum of the density on a bond between two like atoms of a non-metal or metalloid to those atoms.", "Electrons between the atoms, as in an electride, count as an atom's unless the density has a maximum there."], "caution": "The crystal's structure or ground state is in some doubt; see the notes after the results.", "values": {"mean_charges_e": {"Sc": 1.36, "Al": -0.68}, "mean_basin_volumes_Å3": {"Sc": 12.9, "Al": 20.5}}, "structure": {"origin_choice": 2, "cell": {"a": 7.556}, "sites": [["Sc", "8a", 0.125, 0.125, 0.125], ["Al", "16d", 0.5, 0.5, 0.5]], "relaxed_in": "r²SCAN", "starting_structure": "a calculated one from the Materials Project"}, "ground_state": {"method": "r²SCAN", "program": "our DFT code", "energy_above_hull_meV_per_atom": 0, "magnetic_order": "none"}, "notes_on_the_results": {"notes": ["The remaining notes are on the crystal's structure and ground state.", "Learned potentials relaxed some other structures of this formula and put them higher, and DFT didn't calculate them, so one may still be lower."]}, "run_times": {"this_property": ["Our DFT code, r²SCAN single point with Bader charges (6 atoms, 9×9×9 k-mesh): 5 s on 4 vCPUs (AMD EPYC)."]}}